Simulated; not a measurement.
{"formula": "LaPd2SnSb", "space_group": "P4/nmm", "property": "Mössbauer parameters", "of": {"nucleus": "119Sn"}, "method": {"name": "r²SCAN", "program": "dft", "known_error": "In our tests its isomer shifts missed 27 measured ones by 0.12 mm/s on average, and its splittings were typically a quarter off, and too large for tin(II)."}, "notes": ["The parameters are for atoms at rest. Velocities are for the γ ray of 23.87 keV. The splitting has the sign of eQVzz, for the excited level's tabulated quadrupole moment Q of −132 mb (Stone, IAEA, INDC(NDS)-0833, 2021).", "The isomer shift is against CaSnO₃ or SnO₂, from the density at the nucleus by a straight line that is fitted to the measured shifts of 27 sites. How well it ranks similar crystals hasn't been tested.", "Spin–orbit coupling is left out, which can move the gradients at and beside Sn and Sb. In our tests it moved some heavy elements' by next to nothing, and Bi's in Bi₂Se₃ by over half."], "values": {"sites": {"Sn": {"isomer_shift_mm_per_s": 1.71, "quadrupole_splitting_mm_per_s": -0.05, "Vzz_1e21_V_per_m2": 0.56, "asymmetry": 0, "Vzz_axis": "along c (towards a neighbouring Pd)"}}}, "structure": {"origin_choice": 2, "cell": {"a": 4.72, "c": 10.343}, "sites": [["La", "2c", 0.25, 0.25, 0.2455], ["Pd", "2a", 0.75, 0.25, 0], ["Pd", "2c", 0.25, 0.25, 0.6229], ["Sn", "2c", 0.25, 0.25, 0.8771], ["Sb", "2b", 0.75, 0.25, 0.5]], "relaxed_in": "r²SCAN", "starting_structure": "a calculated one from the Open Quantum Materials Database"}, "ground_state": {"method": "r²SCAN", "program": "dft", "energy_above_hull_meV_per_atom": 91, "magnetic_order": "none"}, "notes_on_the_results": {"notes": ["At Sn, a coarser mesh of k-points changes the quadrupole splitting by 0.01 mm/s.", "By Löwdin's projections, Sn's valence shell holds 1.39 s and 2.94 p electrons, of which the p orbital along the axis of Vzz holds 0.96 electrons, and the two across it 0.99 each on average. These counts move charge from anions to cations, so they compare only between sites with like neighbours, and to about 0.03 electron. In our tests an imbalance of under 0.2 electron followed the gradient poorly. In a few test crystals an s electron was worth about +3.6 mm/s of shift, and a p electron −0.4."]}, "run_times": {"this_property": ["r²SCAN single point with electric field gradients (10 atoms, 1,690 k-points): 10 s on 16 vCPUs (AMD EPYC).", "r²SCAN single point with electric field gradients (10 atoms, 784 k-points): 55 s on 4 vCPUs (Intel Xeon).", "r²SCAN single point (10 atoms, 384 k-points): 48 s on 4 vCPUs (Intel Xeon).", "Together these used 9.5 vCPU-minutes."]}}